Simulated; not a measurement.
{"formula": "Sm4Mo4O11", "space_group": "Pbam", "property": "band gap", "method": {"name": "HSE06, without phonons or spin–orbit coupling", "program": "our DFT code", "known_error": "In our tests on six semiconductors with 4f electrons in the core, HSE06's gap was narrower than the measured one, mostly an edge of absorption, by 0.35 eV on average and by up to 0.6."}, "notes": ["Whether the gap is direct is judged in the zone of the magnetic cell, which is twice as large as the crystal's primitive cell and folds its bands.", "Real 4f levels can lie within the gap, and absorb light below it.", "The remaining notes are on the crystal's structure and ground state.", "A real form can lie above another if it is made at high pressure or temperature. DFT can also misrank two forms, as r²SCAN puts rutile above anatase, and hcp Co above bcc.", "Sm is calculated as trivalent, with its 4f electrons held in the core, so their moment and levels are left out. Its PAW file is pslibrary's, regenerated with an added f projector that was set by agreement with VASP.", "Sm's empty 4f level may really lie below the conduction band, and narrow the gap.", "The gap in r²SCAN+U may be too narrow, but a U on Mo or W can also open a gap in a crystal that is really a metal.", "r²SCAN+U can choose the wrong magnetic order, or give one to a crystal that really has none."], "caution": "Some of these results are doubtful; see the notes after them.", "structure": {"cell": {"a": 10.926, "b": 16.204, "c": 5.773}, "sites": [["Sm", "4g", 0.0802, 0.0981, 0], ["Sm", "4g", 0.1851, 0.7773, 0], ["Sm", "4h", 0.0978, 0.2384, 0.5], ["Sm", "4h", 0.1208, 0.9236, 0.5], ["Mo", "4g", 0.0944, 0.4291, 0], ["Mo", "4h", 0.0838, 0.4391, 0.5], ["Mo", "8i", 0.134, 0.5863, 0.2248], ["O", "4e", 0, 0, 0.2552], ["O", "4g", 0.0411, 0.6638, 0], ["O", "4g", 0.2396, 0.5145, 0], ["O", "4h", 0.0497, 0.6502, 0.5], ["O", "4h", 0.223, 0.5257, 0.5], ["O", "8i", 0.0393, 0.827, 0.2538], ["O", "8i", 0.1853, 0.3636, 0.2602], ["O", "8i", 0.2291, 0.1723, 0.2369]], "relaxed_in": "r²SCAN+U (U = 2.7 eV on Mo)", "starting_structure": "a measured one from the Crystallography Open Database"}, "values": {"band_gap_eV": 0.71, "gap_type": "direct", "least_direct_gap_eV": 0.71}, "ground_state": {"method": "r²SCAN+U", "program": "our DFT code", "energy_above_hull_meV_per_atom": 154, "band_gap_eV": 0.84, "magnetic_order_without_4f_moments": "ferrimagnetic", "kind_of_order_is_decided_in_this_method": false}, "notes_on_the_results": {"notes": ["In HSE06's run a moment on Mo fell from 1.31 to 0.00 μB. In many like cases that we examined, a state that kept its moment lay lower in HSE06, so this gap may be a higher state's, and far off.", "HSE06 loses the moments that r²SCAN+U has, so its result is for a state without any.", "The remaining notes are on the crystal's structure and ground state.", "Started from a learned potential's guess instead, DFT relaxes the crystal into another form, with space group Pbam and 13.85 Å³ per atom, which is 36 meV per atom lower.", "Another structure of this formula, one from the Materials Project in space group Pbam, which starts out like the crystal and relaxes to a lower minimum that is 3% larger in volume, lies 36 meV per atom below the crystal.", "The lowest calculated mixture of competing phases rests on the fitted energy of Mo, with which that metal's compounds are usually off by 0.1 eV for each of its atoms, and seldom by over 0.3. Alloys and other metal-rich compounds of Mo are left out in r²SCAN+U, and one of them might lower the mixture.", "Its opposed Mo moments are equal, as in an antiferromagnet, and it counts as ferrimagnetic only because the cell that was calculated lacks the symmetry that relates their sites in the structure that is given.", "In its magnetic order, a distortion shifts atoms by up to 0.06 Å, which is averaged out in the structure that is given.", "A U works against bonds between atoms of Mo or W, and favours moments in their place: in our tests with r²SCAN, it removed the pairs of MoO₂'s measured structure, and took the real La₂Mo₂O₇ from 9 to 67 meV per atom above the hull. This crystal has such bonds, so its energy above the hull is probably too high. Here such atoms have moments and lie near enough to bond, so those moments, the structure and any gap may be false."]}, "run_times": {"this_property": ["Our DFT code, HSE06 single point with band energies, 2 runs (152 atoms, 3 k-points, bands at 2 k-points, spin-polarised): 1.7 to 2.9 h each on 32 vCPUs (Intel Xeon).", "Our DFT code, PBEsol+U single point, 2 runs (152 atoms, 3 k-points, spin-polarised): 7.7 to 8.5 min each on 16 vCPUs (Intel Xeon).", "Our DFT code, PBEsol+U search for the lowest filling of the orbitals (152 atoms, 3 k-points, spin-polarised, light settings): 45 min on 32 vCPUs (Intel Xeon).", "Together these used 174 vCPU-hours."]}}